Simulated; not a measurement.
{"formula": "Sr2YBiO6", "space_group": "P2_1/c", "property": "electronic permittivity and Born charges", "method": {"name": "HSE06 perturbation theory, with the ions held, on the structure from r²SCAN", "program": "dft", "known_error": "In our tests of HSE06 on 19 crystals without moments, the electronic permittivity was typically 2% from the measured one, and at worst 35% too low."}, "notes": ["The indices and the reflectance, at normal incidence, hold well below the gap and above the vibrations, and the polarisability is by Clausius and Mossotti's relation. A single permittivity is a mean over directions, and the single index and the reflectance follow from the mean electronic permittivity. The principal indices are listed lowest first, and the birefringence is their spread.", "Tensors have x along a and y in the plane of a and b, and a Born tensor is that of the atom at its site's listed position, with a row for each direction of the field. An element's sites are numbered in the structure's order.", "The structure's stability wasn't tested in HSE06.", "The values leave out spin–orbit coupling.", "The remaining notes are on the crystal's structure and ground state.", "The gap in r²SCAN is typically 20 to 30% too narrow, by our tests."], "caution": "The crystal's structure or ground state is in some doubt; see the notes after the results.", "values": {"electronic_permittivity": 3.92, "refractive_index": 1.98, "principal_refractive_indices": [1.973, 1.982, 1.983], "birefringence": 0.01, "reflectance_below_the_gap": 0.108, "electronic_polarisability_Å3_per_formula_unit": 17.5, "electronic_permittivity_tensor": [[3.93, 0, -0.01], [0, 3.93, 0], [-0.01, 0, 3.89]], "born_charges_e": [{"site": "Sr", "mean": 2.47, "tensor": [[2.52, -0.12, -0.07], [-0.17, 2.47, 0.01], [0.04, 0.08, 2.41]]}, {"site": "Y", "mean": 4.3, "tensor": [[4.27, -0.35, 0.56], [0.28, 4.35, 0.07], [-0.43, 0.23, 4.28]]}, {"site": "Bi", "mean": 4.8, "tensor": [[4.77, -0.19, -0.32], [0.13, 4.83, -0.07], [0.21, -0.1, 4.8]]}, {"site": "O1", "mean": -2.34, "tensor": [[-1.96, -0.06, -0.1], [-0.14, -1.76, 0.04], [-0.04, 0, -3.29]]}, {"site": "O2", "mean": -2.35, "tensor": [[-2.59, 0.75, 0.01], [0.72, -2.61, 0.06], [0.04, 0.03, -1.84]]}, {"site": "O3", "mean": -2.33, "tensor": [[-2.49, -0.7, 0.04], [-0.76, -2.69, 0.1], [0.06, 0.13, -1.82]]}]}, "structure": {"cell": {"a": 5.891, "b": 6.006, "c": 10.24, "beta": 124.98}, "sites": [["Sr", "4e", 0.2609, 0.0429, 0.75], ["Y", "2a", 0, 0, 0], ["Bi", "2d", 0.5, 0, 0.5], ["O", "4e", 0.1676, 0.0312, 0.2585], ["O", "4e", 0.2616, 0.7001, 0.047], ["O", "4e", 0.353, 0.2151, 0.0497]], "relaxed_in": "r²SCAN", "starting_structure": "a calculated one from the Alexandria database"}, "ground_state": {"method": "r²SCAN", "program": "dft", "energy_above_hull_meV_per_atom": 0, "magnetic_order": "none"}, "notes_on_the_results": {"notes": ["The remaining notes are on the crystal's structure and ground state.", "Learned potentials relaxed some other structures of this formula and put them higher, and DFT didn't calculate them, so one may still be lower."]}, "run_times": {"this_property": ["HSE06 single point (20 atoms, 18 k-points): 16 s on 16 vCPUs (AMD EPYC).", "HSE06 DFPT permittivity and Born charges with their ground state (20 atoms, 18 k-points, further k-points of its own for the field's response): 2.0 min on 16 vCPUs (AMD EPYC).", "Together these used 36 vCPU-minutes."]}}